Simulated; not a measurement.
{"formula": "Al2Te4O11", "space_group": "P2_1/c", "property": "effective masses", "method": {"name": "r²SCAN without spin–orbit coupling or phonons, as the bare bands' conductivity masses, averaged over each edge's carriers at 300 K", "program": "The DFT code and BoltzTraP2 26.3.1"}, "notes": ["A carrier's mass is the harmonic mean over directions.", "The distance to the next band is the least at one k-point, among the states within 0.1 eV of the edge.", "Spin–orbit coupling on its heavy atoms can change the masses markedly.", "Coordinates of k are in the reciprocal axes of the conventional cell.", "The remaining notes are on the crystal's structure and ground state.", "The gap in r²SCAN is typically 20 to 30% too narrow, by our tests."], "caution": "Some of these results are doubtful; see the notes after them.", "values": {"electron_mass_mₑ": 5.4, "electron_masses_by_direction_mₑ": {"along b": 2.6, "at 19° from [101]": 8.8, "along [10−1]": 18}, "electron_density_of_states_mass_mₑ": 11, "effective_density_of_conduction_states_at_300_K_per_cm3": 8.7e+20, "conduction_bottom_at": "near k = (0.24, 0.43, 0.4)", "distance_to_the_next_conduction_band_eV": 0.0, "hole_mass_mₑ": 2.6, "hole_masses_by_direction_mₑ": {"at 19° from the normal to the bc plane": 1.2, "at 19° from c": 5.4, "along b": 10}, "hole_density_of_states_mass_mₑ": 3.8, "effective_density_of_valence_states_at_300_K_per_cm3": 1.9e+20, "valence_top_at": "zone-boundary point k = (0.5, 0, 0)", "distance_to_the_next_valence_band_eV": 0.0}, "structure": {"cell": {"a": 6.89, "b": 7.521, "c": 9.578, "beta": 100.2}, "sites": [["Al", "4e", 0.182, 0.0026, 0.6136], ["Te", "4e", 0.176, 0.6436, 0.4143], ["Te", "4e", 0.3525, 0.1386, 0.3212], ["O", "2a", 0, 0, 0], ["O", "4e", 0.0347, 0.6298, 0.2309], ["O", "4e", 0.0585, 0.6353, 0.9508], ["O", "4e", 0.2894, 0.1222, 0.7816], ["O", "4e", 0.3302, 0.1462, 0.5126], ["O", "4e", 0.3724, 0.6799, 0.1499]], "relaxed_in": "r²SCAN", "starting_structure": "a calculated one from the Materials Project"}, "ground_state": {"method": "r²SCAN", "program": "dft", "energy_above_hull_meV_per_atom": 0, "magnetic_order": "none"}, "notes_on_the_results": {"notes": ["The remaining notes are on the crystal's structure and ground state.", "Learned potentials relaxed some other structures of this formula and put them higher, and DFT didn't calculate them, so one may still be lower."], "on_the_method": {"known_error": "We have no test on bands as narrow as its electrons', whose masses depend strongly on the functional, and whose real carriers often hop as small polarons, while in our tests the holes' masses of nine semiconductors were 13% off HSE06's."}}, "run_times": {"this_property": ["r²SCAN single point with band energies, 6 runs (34 atoms, 24 k-points): from 14 s (bands at 39 k-points) to 55 s (bands at 320 k-points) on 16 vCPUs (AMD EPYC), summing to 3.9 min.", "r²SCAN single point with band energies (34 atoms, 24 k-points, bands at 1 k-point): 25 s on 4 vCPUs (AMD EPYC).", "BoltzTraP2, band interpolation and Boltzmann transport (34 atoms, 6 bands, 628 irreducible k-points): 18 s on 4 vCPUs (AMD EPYC).", "Together these used 65 vCPU-minutes."]}}